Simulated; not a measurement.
{"formula": "CaCoSi2O6", "space_group": "C2/c", "property": "band gap", "method": {"name": "HSE06, without phonons or spin–orbit coupling", "program": "dft", "known_error": "In our tests on 44 magnetic insulators of 3d metals, HSE06 missed the measured gap, mostly an edge of absorption, by 0.7 eV on average, and was usually too wide."}, "notes": ["Whether the gap is direct is judged in the zone of the magnetic cell, which is twice as large as the crystal's primitive cell and folds its bands.", "Excitations within a partly filled d shell can absorb light far below this gap.", "The remaining notes are on the crystal's structure and ground state.", "r²SCAN+U can choose the wrong magnetic order, or give one to a crystal that really has none."], "values": {"band_gap_eV": 4.75, "gap_type": "indirect, but nearly direct", "least_direct_gap_eV": 4.76, "sizes_of_the_largest_moments_within_atomic_spheres_μB": {"Co": 2.64}}, "measured": ["Measured: ordered moment 3.3 μB (for Co, give or take 0.15, by neutron diffraction, on a powder).", "Measured: ordered moment 3.3 μB (for Co, neutron powder diffraction)."], "structure": {"cell": {"a": 9.813, "b": 8.95, "c": 5.263, "beta": 105.63}, "sites": [["Ca", "4e", 0, 0.2016, 0.25], ["Co", "4e", 0, 0.5927, 0.25], ["Si", "8f", 0.213, 0.0927, 0.768], ["O", "8f", 0.1173, 0.4107, 0.1469], ["O", "8f", 0.1387, 0.249, 0.6765], ["O", "8f", 0.1497, 0.0186, 0.0041]], "relaxed_in": "r²SCAN+U (U = 2.3 eV on Co)", "starting_structure": "a measured one from the Crystallography Open Database"}, "ground_state": {"method": "r²SCAN+U", "program": "dft", "energy_above_hull_meV_per_atom": 0, "band_gap_eV": 3.65, "magnetic_order": "antiferromagnetic"}, "run_times": {"this_property": ["HSE06 single point with band energies (40 atoms, 16 k-points, bands at 2 k-points, spin-polarised): 8.9 min on 16 vCPUs (AMD EPYC)."]}}